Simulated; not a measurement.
{"formula": "Zn2TeSe", "space_group": "I-42d", "property": "Bader charges", "method": {"name": "r²SCAN+rVV10, with Bader's analysis of the density", "program": "our DFT code", "known_error": "In our tests on over 100 crystals, our DFT code's and VASP's mean charges of an element differed by 0.01 e in the median, and by about 0.3 e at most, in perchlorates, where our DFT code's match a calculation with all the electrons."}, "notes": ["A Bader charge is not an oxidation state: in a salt it's usually smaller, and in an alloy it also counts how the atoms share the space.", "Our own script averages the atoms' charges, and gives any maximum of the density on a bond between two like atoms of a non-metal or metalloid to those atoms.", "The values leave out spin–orbit coupling.", "The remaining notes are on the crystal's structure and ground state.", "The gap in r²SCAN+rVV10 is typically 20 to 30% too narrow, by our tests.", "With spin–orbit coupling a gap in r²SCAN+rVV10 is usually too narrow, so it needn't be nearer the real one than the gap without."], "caution": "The crystal's structure or ground state is in some doubt; see the notes after the results.", "values": {"mean_charges_e": {"Zn": 0.71, "Te": -0.6, "Se": -0.82}, "mean_basin_volumes_Å3": {"Zn": 15.6, "Te": 38.2, "Se": 31.1}}, "structure": {"cell": {"a": 5.86, "c": 11.714}, "sites": [["Zn", "8d", 0.2739, 0.25, 0.125], ["Te", "4a", 0, 0, 0], ["Se", "4b", 0, 0, 0.5]], "relaxed_in": "r²SCAN+rVV10", "starting_structure": "a calculated one from the Alexandria database"}, "ground_state": {"method": "r²SCAN+rVV10", "program": "our DFT code", "energy_above_hull_meV_per_atom": 14, "magnetic_order": "none"}, "notes_on_the_results": {"notes": ["The remaining notes are on the crystal's structure and ground state.", "Learned potentials relaxed some other structures of this formula and put them higher, and DFT didn't calculate them, so one may still be lower."]}, "run_times": {"this_property": ["Our DFT code, r²SCAN+rVV10 single point with Bader charges (8 atoms, 200 k-points): 23 s on 4 vCPUs (AMD EPYC)."]}}